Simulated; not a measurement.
{"formula": "Ca2NiPtO6", "space_group": "P2_1/c", "property": "band gap", "method": {"name": "HSE06, without phonons or spin–orbit coupling", "program": "dft", "known_error": "In our tests HSE06 and r²SCAN disagreed on which magnets are half-metals, as on Co₂MnSi and Co₂FeSi, and we have no test of one spin's gap against measurement."}, "notes": ["Those differ slightly, which adds to the error of any difference between the runs, and can by itself fail a check.", "HSE06 exaggerates a metal's splitting of the spins, and can make a half-metal of one that really has no such gap, or no moments.", "The calculation keeps the crystal's symmetry, so it could miss a gap that needs orbitals or charges to order, or atoms to pair.", "Spin–orbit coupling, which is left out, can open a gap in a partly filled 4d or 5d shell.", "The remaining notes are on the crystal's structure and ground state.", "The magnetic orders were compared without spin–orbit coupling, which is strong on Pt, and can change which is lowest.", "r²SCAN+U can choose the wrong magnetic order, or give one to a crystal that really has none."], "caution": "The crystal's structure or ground state is in some doubt; see the notes after the results.", "structure": {"cell": {"a": 5.353, "b": 5.567, "c": 9.282, "beta": 124.97}, "sites": [["Ca", "4e", 0.2321, 0.0638, 0.7483], ["Ni", "2a", 0, 0, 0], ["Pt", "2d", 0.5, 0, 0.5], ["O", "4e", 0.1517, 0.1945, 0.4509], ["O", "4e", 0.2591, 0.7061, 0.4481], ["O", "4e", 0.3524, 0.0299, 0.2526]], "relaxed_in": "r²SCAN+U (U = 2.4 eV on Ni)", "starting_structure": "a calculated one from the Alexandria database"}, "values": {"band_gap_eV": 0.0, "gap_of_one_spin_eV": 3.52, "sizes_of_the_largest_moments_within_atomic_spheres_μB": {"Ni": 1.57, "Pt": 0.54, "O": 0.15}}, "ground_state": {"method": "r²SCAN+U", "program": "dft", "energy_above_hull_meV_per_atom": 59, "band_gap_eV": 0.0, "band_gap_with_spin_orbit_eV": 0.0, "magnetic_order": "ferrimagnetic"}, "notes_on_the_results": {"notes": ["The bands touch, cross or nearly do, so any gap is under 0.05 eV.", "The band edges aren't followed once the gap has closed, so how far the bands overlap or have crossed is unknown.", "It is a half-metal in HSE06: the spin of the negative moments has a gap of 3.52 eV, with the Fermi level about 0.5 eV above the gap's lower edge.", "In r²SCAN+U it is a half-metal too.", "The remaining notes are on the crystal's structure and ground state.", "The crystal comes out as a metal with its U, which suits insulators: a U favours moments, and an order of charges or orbitals that would open a gap can be missed.", "Spin–orbit coupling takes the ground state's density of states at the Fermi level from 0.42 to 0.33 per eV per atom."]}, "run_times": {"this_property": ["HSE06 single point with band energies, 2 runs (20 atoms, 64 k-points, spin-polarised): 2.6 min (bands at 5 k-points) and 2.9 min (bands at 10 k-points) on 16 vCPUs (AMD EPYC).", "PBEsol+U single point, 2 runs (20 atoms, 12 k-points, spin-polarised): 9 to 11 s each on 4 vCPUs (AMD EPYC).", "PBEsol+U search for the lowest filling of the orbitals (20 atoms, 12 k-points, spin-polarised, light settings): 36 s on 4 vCPUs (AMD EPYC).", "HSE06 single point with band energies (20 atoms, 64 k-points, bands at 10 k-points, spin-polarised): 14 min on 16 vCPUs (AMD EPYC).", "Together these used 5.2 vCPU-hours."]}}